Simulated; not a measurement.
{"formula": "C19H24N4O3", "space_group": "P1", "property": "effective masses", "method": {"name": "r²SCAN+rVV10 without spin–orbit coupling or phonons, as the bare bands' conductivity masses, averaged over each edge's carriers at 300 K", "program": "The DFT code and BoltzTraP2 26.3.1"}, "notes": ["A carrier's mass is the harmonic mean over directions.", "The distance to the next band is the least at one k-point, among the states within 0.1 eV of the edge.", "Values are capped at 50 mₑ. A heavier mass is only rough, and the interpolation's noise can make it far too light.", "Coordinates of k are in the reciprocal axes of the conventional cell.", "The remaining notes are on the crystal's structure and ground state.", "In a crystal of molecules, the gap in r²SCAN+rVV10 was typically 35 to 45% narrower than by G₀W₀ in our tests."], "caution": "Some of these results are doubtful; see the notes after them.", "structure": {"cell": {"a": 5.035, "b": 5.53, "c": 15.705, "alpha": 89.55, "beta": 84.02, "gamma": 86.02}, "sites": [["C", "1a", 0, 0, 0], ["C", "1a", 0.0267, 0.1552, 0.626], ["C", "1a", 0.0718, 0.169, 0.9277], ["C", "1a", 0.1766, 0.7459, 0.1122], ["C", "1a", 0.3454, 0.5062, 0.1012], ["C", "1a", 0.2984, 0.1255, 0.8701], ["C", "1a", 0.3401, 0.8642, 0.4043], ["C", "1a", 0.3507, 0.2916, 0.804], ["C", "1a", 0.4811, 0.2647, 0.2229], ["C", "1a", 0.5363, 0.0102, 0.349], ["C", "1a", 0.5849, 0.2471, 0.7394], ["C", "1a", 0.6476, 0.1993, 0.4026], ["C", "1a", 0.6444, 0.4146, 0.6744], ["C", "1a", 0.753, 0.8397, 0.3032], ["C", "1a", 0.8701, 0.3699, 0.6164], ["C", "1a", 0.9068, 0.3778, 0.9178], ["C", "1a", 0.9518, 0.5477, 0.548], ["C", "1a", 0.9527, -0.0013, 0.6924], ["C", "1a", 0.9794, 0.5362, 0.8518], ["H", "1a", 0.0734, 0.8321, 0.7027], ["H", "1a", 0.0978, 0.3143, 0.1923], ["H", "1a", 0.1396, 0.6215, 0.5606], ["H", "1a", 0.2079, 0.1132, 0.5834], ["H", "1a", 0.1694, -0.0203, 0.4322], ["H", "1a", 0.3013, 0.4154, 0.0431], ["H", "1a", 0.2673, 0.7227, 0.3665], ["H", "1a", 0.2338, 0.8422, 0.1673], ["H", "1a", 0.3968, 0.9487, 0.0186], ["H", "1a", 0.4418, 0.778, 0.4558], ["H", "1a", 0.4316, 0.9644, 0.8735], ["H", "1a", 0.5582, 0.5369, 0.0949], ["H", "1a", 0.4869, 0.3277, 0.4299], ["H", "1a", 0.5178, 0.5806, 0.6719], ["H", "1a", 0.6696, 0.733, 0.2556], ["H", "1a", 0.7393, 0.1099, 0.4557], ["H", "1a", 0.7274, 0.4161, 0.961], ["H", "1a", 0.7978, 0.2974, 0.3643], ["H", "1a", 0.8025, 0.6996, 0.5454], ["H", "1a", 0.8305, 0.7132, 0.3498], ["H", "1a", 0.9173, 0.9366, 0.2726], ["H", "1a", 0.8574, 0.7026, 0.8424], ["H", "1a", 0.9866, 0.4615, 0.4851], ["H", "1a", 0.965, 0.7132, 0.1245], ["O", "1a", 0.3692, 0.131, 0.288], ["O", "1a", 0.7194, 0.2999, 0.2102], ["O", "1a", 0.7638, 0.9651, 0.0238], ["N", "1a", 0.1951, 0.4952, 0.7957], ["N", "1a", 0.209, 0.8965, 0.0367], ["N", "1a", 0.2901, 0.3543, 0.1752], ["N", "1a", 0.7367, 0.0414, 0.7481]], "relaxed_in": "r²SCAN+rVV10", "starting_structure": "a measured one from the Crystallography Open Database"}, "values": {"electron_mass_mₑ": 3.0, "electron_masses_by_direction_mₑ": {"at 8° from a": 1.3, "at 8° from the normal to the ac plane": 4.4, "normal to the ab plane": "over 50"}, "electron_density_of_states_mass_mₑ": 3.2, "effective_density_of_conduction_states_at_300_K_per_cm3": 1.5e+20, "conduction_bottom_at": "zone-boundary point k = (0.5, 0.5, 0)", "distance_to_the_next_conduction_band_eV": 0.75, "hole_mass_mₑ": 6.5, "hole_masses_by_direction_mₑ": {"along [1−10]": 2.2, "at 5° from [110]": "over 50", "normal to the ab plane": "over 50"}, "hole_density_of_states_mass_mₑ": 11, "effective_density_of_valence_states_at_300_K_per_cm3": 9.5e+20, "valence_top_at": "near k = (0.29, 0.25, 0.05)", "distance_to_the_next_valence_band_eV": 0.04}, "ground_state": {"method": "r²SCAN+rVV10", "program": "dft", "energy_above_hull_meV_per_atom": 147, "magnetic_order": "none"}, "notes_on_the_results": {"notes": ["Electrons, whose edge lies at the zone-boundary point k = (0.5, 0.5, 0): 1.29 mₑ at 8° from a, 4.44 at 8° from the normal to the ac plane and 3700 normal to the ab plane, with a harmonic mean of 3.00. Their density-of-states mass, with all bands and valleys, is 3.22 mₑ. At the edge's own wavevector, the next band lies 0.90 eV higher. Among the states within 0.1 eV of the edge, that vertical distance falls to about 0.75 eV.", "The valence band comes within 0.02 eV of its top at the zone-boundary point k = (0.5, 0.5, 0) too.", "Holes, whose edge lies at a point near k = (0.29, 0.25, 0.05): 2.20 mₑ along [1−10], 150 at 5° from [110] and 4000 normal to the ab plane, with a harmonic mean of 6.50. Their band comes within 0.02 eV of that edge at the zone-boundary point k = (0.5, 0.5, 0), where the gap counts as direct. Their density-of-states mass, with all bands and valleys, is 11.3 mₑ. At the edge's own wavevector, the next band lies 0.16 eV lower. Among the states within 0.1 eV of the edge, that vertical distance falls to about 0.04 eV.", "HSE06 puts the valence top near k = (0.25, 0.5, 0), so the holes' masses may differ from these.", "The remaining notes are on the crystal's structure and ground state.", "The crystal's relaxation moved far from the starting structure."], "on_the_method": {"known_error": "We have no test on crystals of molecules or on bands as narrow as its electrons' and holes', whose masses depend strongly on the functional, and whose real carriers often hop as small polarons."}}, "run_times": {"this_property": ["r²SCAN+rVV10 single point with band energies, 6 runs (50 atoms, 24 k-points): from 9 s (bands at 1 k-point) to 58 s (bands at 320 k-points) on 16 vCPUs (AMD EPYC), summing to 3.8 min.", "BoltzTraP2, band interpolation and Boltzmann transport (50 atoms, 5 bands, 479 irreducible k-points): 10 s on 4 vCPUs (AMD EPYC).", "Together these used 62 vCPU-minutes."]}}